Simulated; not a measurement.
{"step": "cyclo[CCCCHCH(O)CH]* + O* → cyclo[CCCCCH(O)CH]* + OH*", "face": "Mo(110)", "about": "Part of a network of reactions for the thermal atomic layer deposition of Mo on itself. The slab was cut from the crystal at rev-vdW-DF2's lattice (a = 3.149 Å), and is 6.7 Å thick, with its lowest 50% of atoms held. In rev-vdW-DF2's tests of this slab with Cl, CO and an adatom, a finer k-mesh than the energies' moved an energy of adsorption by up to 0.03 eV (1.5%), a wider cell (where the site was the same) by 0.02 eV (0.8%), and more held layers by 0.02 eV (0.9%), where the percentages are of those energies' mean size. ", "method": "Plane-wave PAW DFT in our DFT code. rev-vdW-DF2 made the structures and vibrations, from starts that learned potentials proposed, and r²SCAN+rVV10, optB88-vdW and RPBE are single points on those structures. optB88-vdW is close kin to rev-vdW-DF2, so their agreement shows little, and RPBE has no dispersion, so it binds large fragments too weakly. A star marks what is adsorbed. Each fragment is alone in its cell on a clean face, where a film that grows is crowded and rough. Energies are electronic, with no zero-point energy unless they say so. The slab is Mo64, with its lowest 32 atoms held, in a cell of 1.12 nm² by 22.5 Å, with a dipole correction. Its k-mesh is 2×2 shifted for structures and 3×3 for energies, which are extrapolated from a Gaussian smearing of 0.2 eV. Each energy had a search for lower electronic states. rev-vdW-DF2's also tested for a magnet, and the other methods have spin only where it found one. Wavenumbers are with the slab held still, so by the reduced mass the stretch of a bond to one of its atoms is too low, by up to about half where that atom is much the lighter. Reactants and products are each at their lowest found, and apart, from runs that aren't among those timed here. Atoms count as bonded within 1.22 times the sum of their covalent radii plus 0.1 Å, and hollows of different stacking aren't told apart.", "search": "The learned potential PET-MAD began 18 scans and 40 guesses with the bonds half made, and refined the lowest, which it also tried at 24 other places. Another learned potential climbed from 32 copies of the lowest tops. DFT tried 3 of the lowest paths, and a lower one may exist. Moves between sites and conformers are taken to be faster than the step. One calculator jumped between all these structures, which is the likely cause of any warning on its trajectory's energy.", "known_errors": ["Against 15 barriers of small molecules on Ru, Rh, Ir and NiAl, derived from measurements (three are those of functionals that match molecular beams, one of them RPBE), the mean absolute error was 0.41 eV (46% of the mean size) in rev-vdW-DF2, 0.50 (55%) in r²SCAN+rVV10, 0.35 (39%) in optB88-vdW and 0.16 (18%) in RPBE. On average rev-vdW-DF2 put the 7 from the gas 0.56 eV (77%) too low, the 5 splittings on the surface 0.29 eV (31%) too low and the 3 recombinations 0.28 eV (22%) too high. In rev-vdW-DF2, 29 differences between them of over 0.2 eV (0.87 on average) were 58% off, and 86% had the right sign. So rev-vdW-DF2 missed our pass mark (0.2 eV and 25%, with differences under 50% off and 85% right in sign). RPBE met it. Trends between faces are barely tested. No measured case had a halogen, a precursor or a large ligand, or was on Mo or a silicide.", "A random 162 steps were searched again on PET-MAD alone, about three times as hard and from another seed. In rev-vdW-DF2 its top was over 0.1 eV lower (about 14% of a typical barrier) in 24, and that much higher in 11. Only 10 of the lower ones were converged saddles that lead to the products, and those were at most 0.5 eV lower.", "As a test of the program alone, VASP made r²SCAN+rVV10 single points on the same structures for 1099 steps of smaller fragments without spin. Its barriers differed from our DFT code's by a mean 0.004 eV (0.6% of their mean size), and by at most 0.03."], "outcome": "The top is a saddle that was converged on DFT's forces, with a negative curvature along its mode. DFT relaxations from its two sides gave the structures before and after it. Those could stop at 0.05 eV/Å, so either may be a shelf and no true minimum.", "top_above_the_reactants_eV": {"rev-vdW-DF2": 1.71, "r²SCAN+rVV10": 1.76, "optB88-vdW": 1.81, "RPBE": 1.78, "range": "0.10 eV, 6% of their mean size (0.10 eV without RPBE)"}, "reaction_energy_eV": {"rev-vdW-DF2": 0.94, "r²SCAN+rVV10": 0.9, "optB88-vdW": 0.99, "RPBE": 0.99, "range": "0.09 eV, 9% of their mean size (0.09 eV without RPBE)", "signs": "agree"}, "rates": {"about": "By transition-state theory, at kT/h over the highest in free energy of the top and the two sides, with no tunnelling, diffusion or count of equivalent paths. Where two fragments meet, a constant is per site, and is to be multiplied by both coverages. The adsorbate's atoms vibrate harmonically on a rigid slab, with imaginary modes and those under 50 cm⁻¹ raised to that, which understates the entropy of what is loosely bound.", "°C": [200, 300, 400], "forward": {"rev-vdW-DF2_zero_point_change_to_the_top_eV": -0.16, "rev-vdW-DF2_prefactor_over_the_top_at_300_°C_per_s": "8.2e+12", "log10_rate_constant_per_s": {"rev-vdW-DF2": [-3.7, -0.7, 1.3], "r²SCAN+rVV10": [-4.3, -1.2, 0.9], "optB88-vdW": [-4.7, -1.6, 0.6], "RPBE": [-4.4, -1.3, 0.8], "range": [1.0, 0.9, 0.7], "range_without_RPBE": [1.0, 0.9, 0.7]}}, "backward": {"rev-vdW-DF2_zero_point_change_to_the_top_eV": -0.15, "rev-vdW-DF2_prefactor_over_the_top_at_300_°C_per_s": "5.6e+12", "log10_rate_constant_per_s": {"rev-vdW-DF2": [6.1, 7.3, 8.1], "r²SCAN+rVV10": [5.1, 6.4, 7.4], "optB88-vdW": [5.7, 6.9, 7.8], "RPBE": [6.0, 7.2, 8.0], "range": [1.0, 0.9, 0.7], "range_without_RPBE": [1.0, 0.9, 0.7]}}}, "in_rev-vdW-DF2": {"apart": {"cyclo[CCCCHCH(O)CH]*": "O to 2 Mo; C to 1 Mo (×2); C to 3 Mo (×3)", "O*": "O to 3 Mo", "OH*": "O to 3 Mo", "cyclo[CCCCCH(O)CH]*": "O to 2 Mo; C to 2 Mo; C to 3 Mo (×3); C to 1 Mo"}, "along_the_path": {"before": {"eV_against_the_top_on_the_structures_mesh": -1.72, "parting_C9–H10_Å": 1.1, "forming_H10–O11_Å": 2.47, "bonded": "O to 2 Mo; C to 1 Mo (×2); C to 3 Mo (×3); O to 3 Mo"}, "top": {"eV_against_the_top_on_the_structures_mesh": 0.0, "parting_C9–H10_Å": 1.61, "forming_H10–O11_Å": 1.19, "bonded": "O to 2 Mo; C to 1 Mo; C to 3 Mo (×4); H to 1 Mo; O to 3 Mo"}, "after": {"eV_against_the_top_on_the_structures_mesh": -0.61, "parting_C9–H10_Å": 3.13, "forming_H10–O11_Å": 0.98, "bonded": "O to 2 Mo; C to 1 Mo; C to 3 Mo (×4); O to 3 Mo"}}, "at_the_top": {"bonds_to_the_slab_Å": {"O1–Mo(s)": [2.09, 2.17], "C4–Mo(s)": [2.33], "C6–Mo(s)": [2.21, 2.29, 2.3], "C7–Mo(s)": [2.18, 2.19, 2.23], "C8–Mo(s)": [2.19, 2.2, 2.42], "C9–Mo(s)": [2.26, 2.38, 2.65], "H10–Mo(s)": [2.12], "O11–Mo(s)": [2.08, 2.14, 2.4]}, "own_bonds_Å": {"O1–C2": 1.48, "C2–C4": 1.53, "C4–C6": 1.46, "C6–C7": 1.45, "C7–C8": 1.47, "C2–C9": 1.54, "C8–C9": 1.45, "H10–O11": 1.19}, "bader_charge_e": -3.5, "bader_charges_e": {"O1": -1.02, "C2": 0.42, "C4": -0.21, "C6": -0.55, "C7": -0.56, "C8": -0.49, "C9": -0.51, "O11": -1.12}, "work_function_eV": {"clean": 4.84, "with_it": 4.61}, "d_band_centre_of_the_bonded_atoms_when_clean_eV": -0.21, "largest_move_of_a_slab_atom_Å": 0.23, "wavenumbers_cm-1": "1399i 162 206 225 294 333 360 376 385 406 466 488 495 512 564 592 622 726 796 816 846 861 930 1010 1081 1141 1179 1188 1217 1274 1387 2905 2969", "structure_Å": "O1 0.00 0.00 1.72; C2 -0.26 -1.30 2.39; H3 -0.36 -1.07 3.47; C4 0.89 -2.29 2.14; H5 1.68 -2.29 2.91; C6 0.51 -3.56 1.53; C7 -0.85 -4.06 1.43; C8 -1.96 -3.10 1.53; C9 -1.59 -1.71 1.73; H10 -2.50 -0.40 1.90; O11 -2.93 0.64 1.51; Mo(s) -1.44 0.01 0.11; Mo(s) 1.27 -0.06 0.06; Mo(s) 2.05 -2.57 0.15; Mo(s) 0.42 -5.27 0.13; Mo(s) -0.67 -2.55 -0.16; Mo(s) -2.38 -5.01 0.11; Mo(s) -3.49 -2.51 0.07; Mo(s) -4.29 0.04 0.06; Mo(s) -2.47 2.55 0.14"}}, "run_times": ["a search for a fragment's poses with the learned potential PET-MAD (74 atoms): 418 s on 16 vCPUs (AMD EPYC).", "a search for a step's saddles with the learned potential PET-MAD (75 atoms): 1,617 s on 16 vCPUs (AMD EPYC).", "rev-vdW-DF2 search for a saddle and its ends in our DFT code, with the learned potential PET-MAD choosing the steps (75 atoms): 865 s on 16 vCPUs (AMD EPYC).", "rev-vdW-DF2 relaxation of a slab in our DFT code (64 atoms): 29 s on 16 vCPUs (AMD EPYC).", "rev-vdW-DF2 single point on a slab in our DFT code, with a search for lower electronic states, 3 runs (64 to 75 atoms): 19 to 400 s each on 16 vCPUs (AMD EPYC).", "r²SCAN+rVV10 single point on a slab in our DFT code, with a search for lower electronic states, 2 runs (64 to 75 atoms): 123 to 178 s each on 16 vCPUs (AMD EPYC).", "optB88-vdW single point on a slab in our DFT code, with a search for lower electronic states, 2 runs (64 to 75 atoms): 37 to 87 s each on 16 vCPUs (AMD EPYC).", "RPBE single point on a slab in our DFT code, with a search for lower electronic states, 2 runs (64 to 75 atoms): 32 to 49 s each on 16 vCPUs (AMD EPYC).", "searches for saddles and their ends with a learned potential, and not DFT (75 atoms): 20 s on one shared H100.", "rev-vdW-DF2 force constants of an adsorbate by finite differences in our DFT code, 2 runs (75 atoms): 562 to 759 s each on 16 vCPUs (AMD EPYC)."]}